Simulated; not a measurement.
{"formula": "Na3Bi", "space_group": "Fm-3m", "property": "Seebeck coefficient against doping and temperature", "of": {"carriers": "holes"}, "method": {"name": "Boltzmann equation at a constant relaxation time, on r²SCAN's bands with spin–orbit coupling and without rVV10", "program": "The DFT code and BoltzTraP2 26.3.1", "known_error": "In our tests on six undoped semimetals at 300 K, it had the wrong sign in four, and missed the measured coefficients by 9 to 177 μV/K. In later tests with the DFT code on ScAs and WSi₂, whose bands overlap by over 1 eV, it had the right signs, and missed their small coefficients by up to 7 μV/K. In our tests on 18 doped crystals with gaps under 1 eV in r²SCAN, it missed 76 measured coefficients by 24 μV/K in the median, and nine in ten by under 100."}, "notes": ["BoltzTraP2 interpolated the bands from 74 k-points that symmetry leaves distinct, and misses further points near the edges by about 1 meV.", "The undoped values hang on the gap, and the coefficient above all on the assumption that electrons and holes have the same relaxation time.", "Each mass is that of one parabolic band with as many holes and the same conductivity or Seebeck coefficient. Those are of the holes alone, and count the undoped crystal's own among them.", "While one sign of carrier conducts, the coefficient depends on how the relaxation time changes with energy, and not on its length. The second set of values has scattering in proportion to the density of states, which in doped crystals missed measurements by more, nearly always falling short, and sometimes had the wrong sign.", "Doping only moves the Fermi level in the static crystal's bands, which is crude at 10²¹ per cm³. Phonon drag and polarons are left out, and whether the crystal can be so doped or so heated isn't calculated.", "The remaining notes are on the crystal's structure and ground state.", "Without spin–orbit coupling, the gap in r²SCAN+rVV10 of a compound of Pb, Bi or Po can be far wider than the real one, as it is in PbTe and Bi₂Te₃.", "With spin–orbit coupling a gap in r²SCAN+rVV10 is usually too narrow, so it needn't be nearer the real one than the gap without."], "caution": "Some of these results are doubtful; see the notes after them.", "values": {"net_doping_per_cm3": [1e+18, 1e+19, 1e+20, 1e+21], "seebeck_coefficient_microvolt_per_K": {"300 K": [-49, 142, 140, 49], "600 K": [-61, 15, 201, 94], "900 K": [-79, -42, 191, 127]}, "seebeck_coefficient_with_scattering_by_density_of_states_microvolt_per_K": {"300 K": [-55, -113, -106, 18], "600 K": [-41, -63, -146, 27], "900 K": [-32, -43, -107, -19]}, "conductivity_over_relaxation_time_1e18_per_ohm_m_s": {"300 K": [0.52, 0.53, 3.2, 29], "600 K": [1.6, 1.3, 3.3, 29], "900 K": [3.0, 2.7, 3.8, 28]}, "undoped_seebeck_coefficient_microvolt_per_K": {"300 K": -68, "600 K": -68, "900 K": -83}, "undoped_seebeck_coefficient_with_scattering_by_density_of_states_microvolt_per_K": {"300 K": -45, "600 K": -39, "900 K": -31}, "undoped_conductivity_over_relaxation_time_1e18_per_ohm_m_s": {"300 K": 0.6, "600 K": 1.6, "900 K": 3.1}, "undoped_carriers_of_each_sign_per_cm3": {"300 K": 1.2e+18, "600 K": 4.8e+18, "900 K": 1.3e+19}, "fermi_level_below_the_valence_band_top_eV": {"300 K": [-0.07, -0.03, 0.06, 0.26], "600 K": [-0.15, -0.1, 0.02, 0.25], "900 K": [-0.21, -0.18, -0.04, 0.23]}, "conductivity_mass_in_electron_masses": {"300 K": [0.85, 0.85, 0.87, 0.97], "600 K": [0.89, 0.89, 0.91, 0.97], "900 K": [0.93, 0.93, 0.94, 1.0]}, "seebeck_mass_in_electron_masses": {"300 K": [1.2, 1.2, 1.2, 1.7], "600 K": [1.3, 1.3, 1.3, 1.7], "900 K": [1.4, 1.4, 1.4, 1.6]}, "highest_power_factor_over_relaxation_time_1e10_W_per_m_K2_s": {"300 K": 7.1, "600 K": 26, "900 K": 45}, "doping_at_that_power_factor_per_cm3": {"300 K": 1e+21, "600 K": 1e+21, "900 K": 1e+21}, "seebeck_coefficient_at_that_power_factor_microvolt_per_K": {"300 K": 49, "600 K": 94, "900 K": 127}, "with_a_coefficient_of_at_least_100_microvolt_per_K": {"highest_power_factor_over_relaxation_time_1e10_W_per_m_K2_s": {"300 K": 6.5, "600 K": 25}, "doping_at_that_power_factor_per_cm3": {"300 K": 2e+20, "600 K": 9e+20}, "seebeck_coefficient_at_that_power_factor_microvolt_per_K": {"300 K": 111, "600 K": 100}}, "gap_of_these_bands_eV": 0.0}, "structure": {"cell": {"a": 7.564}, "sites": [["Na", "4a", 0, 0, 0], ["Na", "8c", 0.25, 0.25, 0.25], ["Bi", "4b", 0.5, 0.5, 0.5]], "relaxed_in": "r²SCAN+rVV10", "starting_structure": "a calculated one from the Materials Cloud three-dimensional crystals database, as copied in the data set Massive Atomic Diversity"}, "ground_state": {"method": "r²SCAN+rVV10", "program": "dft", "energy_above_hull_meV_per_atom": 10, "magnetic_order": "none"}, "notes_on_the_results": {"notes": ["The undoped crystal's own electrons and holes change the coefficient by 10 μV/K or more up to 10¹⁹ per cm³ at 300 K, up to 10²⁰ at 600 K and up to 10²⁰ at 900 K, and the second set's often at heavier doping and lower temperature too. Those values, of which some even have their sign reversed, hang on the gap, and on giving electrons and holes the same relaxation time. r²SCAN can close a real gap. HSE06 gives these bands no gap.", "The bands have next to no gap or overlap, against a gap of 0.30 eV without spin–orbit coupling. A narrow gap or an overlap can change much with the method, and these results with it.", "Within 0.3 eV of their top, the valence bands have maxima at Γ (one valley) and at Γ (one valley, 0.20 eV lower).", "The highest power factor is sought among the dopings of 10¹⁷ to 10²¹ per cm³ that give the coefficient the carriers' own sign, and leave the Fermi level within 0.5 eV of the gap. At 300, 600 and 900 K it is still rising at one of those limits. At 300 and 600 K its coefficient is under 100 μV/K in size, so the carriers' own conduction of heat would leave a poor thermoelectric.", "The remaining notes are on the crystal's structure and ground state.", "The crystal lies 10 meV per atom above another structure of this formula, a measured one (COD 1010291) in space group P6_3/mmc."]}, "run_times": {"this_property": ["r²SCAN single point, 2 runs (4 atoms): 4 s (5×5×5 k-mesh) and 5 s (7×7×7 k-mesh) on 4 vCPUs (AMD EPYC).", "r²SCAN single point with band energies, 3 runs (4 atoms, 6×6×6 k-mesh): from 5 s (bands at 2 k-points) to 7 s (bands at 45 k-points) on 4 vCPUs (AMD EPYC), summing to 18 s.", "r²SCAN+SOC single point with band energies, 4 runs (4 atoms, 6×6×6 k-mesh): from 12 s (bands at 7 k-points) to 23 s (bands at 58 k-points) on 4 vCPUs (Intel Xeon), summing to 61 s.", "BoltzTraP2, band interpolation and Boltzmann transport (4 atoms, 3 bands, 74 irreducible k-points): 7 s on 4 vCPUs (AMD EPYC).", "BoltzTraP2, band interpolation and search for valleys (4 atoms, 3 bands, 74 irreducible k-points): 8 s on 4 vCPUs (AMD EPYC).", "Together these used 6.9 vCPU-minutes."]}}